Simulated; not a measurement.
{"formula": "Mn3O(PO4)3", "space_group": "P2_1/m", "property": "relaxed structure and formation energy", "method": {"name": "r²SCAN+U (U = 1.7 eV on Mn)", "program": "dft", "known_error": "On oxides and halides with a U in our tests, it missed measured formation enthalpies by 0.03 eV per atom and volumes by 1% on average. Its competing phases and elements may have used any of our builds. Put on one zero, their energies agreed within 0.13 meV per atom in nine of ten, but about one magnetic run in fifty ended in another state."}, "notes": ["A learned potential took the relaxation's first steps, and DFT finished it. No distortion of lower symmetry was looked for, except any that an order of spins or orbitals brings, so the crystal may be unstable against one.", "The hull is built from a list of measured and predicted phases of these elements, in the same method. Most of those were relaxed by a learned potential and then loosely by DFT, which in a few left the potential's cell as it was.", "The energies of the metals with a U, and of O₂, F₂ and Cl₂, each have a shift that is fitted to measured formation enthalpies.", "A label such as Mn1 counts that element's sites, in the structure's order.", "The formation energy is relative to Mn's fitted energy, black P (measured enthalpies usually start from red P or else from white P, which lies higher) and O₂'s fitted energy.", "r²SCAN+U can choose the wrong magnetic order, or give one to a crystal that really has none."], "caution": "Some of these results are doubtful; see the notes after them.", "values": {"formation_energy_eV_per_atom": -2.156, "energy_above_hull_meV_per_atom": 61, "band_gap_eV": 0.0, "states_at_fermi_level_per_eV_per_atom": 0.1, "unenhanced_sommerfeld_coefficient_mJ_per_K2_per_mol_of_atoms": 0.23, "density_g_per_cm3": 3.42, "volume_Å3_per_atom": 11.89, "magnetic_order": "ferromagnetic", "kind_of_order_is_decided_in_this_method": false, "net_moment_μB_per_formula_unit": 10.0, "dimensions_of_bonding": 3, "is_polar": false, "nearest_neighbours_Å": {"P–O": 1.5, "Mn–O": 1.85}, "neighbours": {"Mn1": "6 O (2 at 1.86, 2 at 1.96 and 2 at 1.97 Å) [MnO₆ octahedron, angles 77 to 103°]", "Mn2": "5 O at 1.85 to 2.02 Å [MnO₅ square pyramid]", "Mn3": "6 O at 1.85 to 1.99 Å [MnO₆ octahedron, angles 73 to 105°]", "P1, P2 and P3": "4 O at 1.50 to 1.62 Å", "O1 and O3": "1 P at 1.56 to 1.62 Å and 2 Mn at 1.97 to 2.02 Å", "O2, O4, O5, O7, O8, O9 and O10": "1 P at 1.50 to 1.55 Å and 1 Mn at 1.85 to 1.99 Å (P–O–Mn 97 to 157°)", "O6": "3 Mn (1 at 1.90 and 2 at 1.96 Å)"}, "shortest_distances_of_other_pairs_Å": {"Mn–Mn": 3.05}, "lowest_mixture_of_other_formulas": [{"formula": "MnPO4", "space_group": "P2_1/c", "share_of_atoms": 0.947, "formation_energy_eV_per_atom": -2.34, "structure_is_by_analogy": true}, {"formula": "O2", "share_of_atoms": 0.053}], "energy_above_that_mixture_meV_per_atom": 61}, "structure": {"cell": {"a": 7.281, "b": 6.099, "c": 10.342, "beta": 100.28}, "sites": [["Mn", "2a", 0, 0, 0], ["Mn", "2e", 0.237, 0.25, 0.5493], ["Mn", "2e", 0.6261, 0.25, 0.8073], ["P", "2e", 0.2713, 0.25, 0.2273], ["P", "2e", 0.3041, 0.25, 0.8841], ["P", "2e", 0.7835, 0.25, 0.5299], ["O", "2e", 0.0827, 0.25, 0.1165], ["O", "2e", 0.2103, 0.25, 0.3581], ["O", "2e", 0.3513, 0.25, 0.7427], ["O", "2e", 0.5075, 0.25, 0.9579], ["O", "2e", 0.6518, 0.25, 0.6322], ["O", "2e", 0.8746, 0.25, 0.9026], ["O", "2e", 0.9851, 0.25, 0.5987], ["O", "4f", 0.1967, 0.0432, 0.9094], ["O", "4f", 0.2693, 0.5515, 0.5605], ["O", "4f", 0.3797, 0.053, 0.1935]], "relaxed_in": "r²SCAN+U (U = 1.7 eV on Mn)", "before_relaxation": {"source": "a calculated one from the Materials Project", "space_group": "P2_1/m", "cell": {"a": 7.436, "b": 6.218, "c": 10.47, "beta": 99.45}, "sites": [["Mn", "2a", 0, 0, 0], ["Mn", "2e", 0.2343, 0.25, 0.5526], ["Mn", "2e", 0.6319, 0.25, 0.8032], ["P", "2e", 0.2606, 0.25, 0.2318], ["P", "2e", 0.3066, 0.25, 0.8833], ["P", "2e", 0.7868, 0.25, 0.5263], ["O", "2e", 0.0798, 0.25, 0.1218], ["O", "2e", 0.1973, 0.25, 0.3625], ["O", "2e", 0.3516, 0.25, 0.7412], ["O", "2e", 0.5086, 0.25, 0.9535], ["O", "2e", 0.6484, 0.25, 0.6231], ["O", "2e", 0.8746, 0.25, 0.8998], ["O", "2e", 0.9811, 0.25, 0.5999], ["O", "4f", 0.2027, 0.045, 0.911], ["O", "4f", 0.2593, 0.5536, 0.5648], ["O", "4f", 0.3723, 0.0545, 0.2027]]}}, "notes_on_the_results": {"notes": ["The states at the Fermi level are averaged over about 0.1 eV. Its bands overlap so little that this average may be what gives it most of them, so they and the Sommerfeld coefficient are only rough.", "Through its 6 O, Mn1 shares edges with 2 Mn, and corners with 2 Mn (Mn–O–Mn 125°) and 4 P. Through its 5 O, Mn2 shares corners with 1 Mn (Mn–O–Mn 123°) and 5 P. Through its 6 O, Mn3 shares an edge with 1 P, and corners with 3 Mn (Mn–O–Mn 123 to 125°) and 3 P. Through its 4 O, P1 shares corners with 5 Mn. Through its 4 O, P2 shares an edge with 1 Mn, and corners with 3 Mn. Through its 4 O, P3 shares corners with 4 Mn.", "No other structure of this formula was found to lie lower.", "The magnetic order is undecided, since the lowest states are too close to rank with confidence.", "Occupations of the d shells' natural orbitals, out of 1 for each spin, with U = 1.7 eV on Mn: Mn1, majority 0.99 × 3, 0.56, 0.49 and minority 0.30, 0.26, 0.14, 0.11, 0.06; Mn2, majority 0.99 × 3, 0.96, 0.41 and minority 0.23, 0.12, 0.10, 0.08, 0.05; Mn3, majority 0.99 × 3, 0.53, 0.43 and minority 0.31, 0.29, 0.15, 0.12, 0.11.", "The electrons with a U may settle in several states, and this is the lowest that a search found in this cell.", "Any gap is under 0.05 eV, as the valence and conduction bands touch or nearly do. They are at most 0.03 eV apart.", "The crystal comes out as a metal with its U, which suits insulators: a U favours moments, and an order of charges or orbitals that would open a gap can be missed."]}, "run_times": {"relaxation_and_ground_state": ["The learned potential PET-OMat, first guess at the structure, which DFT may not use (38 atoms): 17 s on 4 vCPUs (AMD EPYC).", "r²SCAN+U single point, 3 runs (38 atoms, spin-polarised): from 11 s (24 k-points) to 78 s (192 k-points) on 16 vCPUs (AMD EPYC), summing to 2.5 min.", "r²SCAN+U single point, 7 runs (38 atoms, spin-polarised): from 13 s to 38 s (both of those: 12 k-points, light settings) on 4 vCPUs, summing to 2.9 min.", "r²SCAN+U search for the lowest filling of the orbitals, 2 runs (38 atoms, 8 k-points, spin-polarised, light settings): 42 s to 1.7 min each on 4 vCPUs (Intel Xeon).", "r²SCAN+U relaxation (38 atoms, 80 k-points, spin-polarised, 8 steps): 63 s on 16 vCPUs (AMD EPYC).", "r²SCAN+U single point, 52 runs (spin-polarised): from 19 s (38 atoms, 64 k-points, light settings) to 1.9 min (76 atoms, 96 k-points) on 16 vCPUs (AMD EPYC), summing to 36 min.", "r²SCAN+U relaxation, 3 runs (spin-polarised, 7 steps): from 83 s (38 atoms, 80 k-points) to 1.7 min (76 atoms, 24 k-points) on 16 vCPUs (AMD EPYC), summing to 4.6 min.", "r²SCAN+U single point with band energies, 2 runs (38 atoms, 192 k-points, spin-polarised): 52 s (bands at 7 k-points) and 1.8 min (bands at 176 k-points) on 16 vCPUs (AMD EPYC).", "r²SCAN+U single point with band energies (38 atoms, 192 k-points, bands at 51 k-points, spin-polarised): 5 s on one H100 GPU.", "Together these used 13 vCPU-hours and 5 s of an H100."]}}